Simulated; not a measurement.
{"material": "amorphous SiO₂/largely crystalline HfO₂ with an oxide layer of 50% Li and 50% Ta", "family": "dipole layers between amorphous silica and largely crystalline hafnia", "design": {"dopant": "Li", "codopant": "Ta", "share": 50}, "added_cations_1e14_per_cm2": {"Li": 3.63, "Ta": 3.63}, "method": "Learned potentials made this structure. NEP89 quenched the two films, and PET-MAD relaxed them, and then, with every mass set to 25 u, melted the middle of the stack at 5000 K, held it at 3200 K for 4.5 ps, cooled it to 1400 K in 9 ps and then to 100 K, and relaxed it. r²SCAN at 500 eV (PAW, Γ point, dipole correction) then relaxed it for up to 12 steps, towards 0.12 eV/Å. Atoms tagged 0 stayed where the potentials put them, and those tagged 2 moved as one body. The undoped stacks' and crystalline oxides' values were calculated beforehand in the DFT code, with the same PAW files. A threshold shift is the vacuum step of a blank, which is the same stack with a layer of HfO₂, less this stack's.", "check_against_measurements": "This method missed its check: for six elements, differences between mean shifts were 0.32 V off, where 0.25 was allowed and predicting no change gives 0.44. That supports a large change's direction, and not its size. The other quantities are unchecked. No measured shift was compared for Li.", "limits": "There is no silicon channel, gate metal or fixed charge, and the layer was put at the interface by hand. The potentials have no explicit long-range electrostatics. PET-MAD's energies favour large dipoles more than r²SCAN's do, so it probably exaggerates differences between layers. The slab's free faces can set its gap. The melt's height is fixed by an assumed volume for each oxide, which the added thickness mostly repeats.", "note": "This is one small glass. Its step scatters from glass to glass by 0.6 to 1.2 V, depending on the layer, so only the mean of many is a prediction. A state's shares are as the DFT code divides it among the atoms, and another division would give other shares.", "zero_of_the_shifts": "The blank only adds HfO₂ to HfO₂, which should shift nothing, yet its vacuum step lies 0.26 ± 0.05 V from that of the stack with no layer, for an unknown cause. So the zero of these shifts is unsure by about that much, and those from the blank were mostly more negative than the measured ones.", "threshold_shift_of_all_cells_V": {"mean": -0.584, "standard_error": 0.069, "cells": 128, "mean_from_the_stack_with_no_layer": -0.319}, "r2SCAN": {"vacuum_step_hafnia_less_silica_eV": 0.254, "slab_gap_eV": 3.598, "highest_filled_state_shares": {"Si": 0.0, "O": 0.94, "Hf": 0.06, "Ta": 0.0, "Li": 0.0}, "lowest_empty_state_shares": {"Si": 0.0, "O": 0.44, "Hf": 0.52, "Ta": 0.03, "Li": 0.0}, "threshold_shift_V": -1.414, "largest_force_left_eV_per_angstrom": 0.064, "dopants": {"Li": {"effective_coordination_number": 3.29, "oxygen_bond_angstrom": 1.994, "share_of_its_oxygens_on_Si": 0.08, "share_of_its_oxygens_on_Hf": 0.85}, "Ta": {"effective_coordination_number": 5.83, "oxygen_bond_angstrom": 1.993, "share_of_its_oxygens_on_Si": 0.21, "share_of_its_oxygens_on_Hf": 0.63}}, "Si_O_Si_bridges": 42, "oxygens_on_one_Si": 11, "O_O_bonds": 0}, "structure_from_the_learned_potentials": {"cell_angstrom": [10.5, 10.5, 29.0], "elements": "Si Si O O Si O Si O Si Si O O O O O O Si O O Si O O Si O O O O O Si O O O O Si O O Si Si O O Si O Si Si O O Si Si O O O O O O Si O O O O O O O Si O O Si O Si Si O O Si O O O O O O Hf O Hf O O O Hf O O O O O O O Hf O O Hf O O O Hf O Hf Hf Hf Hf O Hf O Hf Hf O Hf O O O O O Hf O O Hf Hf O O Hf Hf O O O O O O O O O Hf Hf O O O Hf O Hf Hf O Ta Ta Li Ta O Li O O Li Li O O O O O Ta O O O", "tags": "01010000111000011101111001001111111001100001110001010110001110011110111022211112211121111122122211112122122121122121211221212111121112221121111211111111111111111111", "positions_angstrom": [[4.026, 0.804, 6.206], [8.672, 4.895, 10.529], [7.85, 9.579, 5.36], [7.964, 6.188, 9.843], [6.425, 9.243, 6.117], [7.815, 1.216, 8.574], [9.622, 6.257, 6.035], [5.628, 2.714, 8.853], [5.19, 8.161, 11.013], [2.857, 2.205, 10.82], [0.909, 7.594, 11.303], [0.784, 2.546, 5.515], [5.471, 4.987, 5.566], [0.204, 5.222, 5.334], [9.85, 6.064, 7.654], [5.79, 7.691, 9.598], [7.051, 2.238, 9.581], [1.915, 9.843, 9.516], [6.724, 6.075, 7.627], [6.511, 6.304, 9.19], [10.199, 4.764, 9.891], [3.751, 3.465, 10.377], [2.199, 2.924, 13.814], [9.876, 7.841, 5.688], [8.093, 5.905, 5.525], [5.821, 9.582, 11.402], [2.8, 4.302, 5.454], [1.184, 4.244, 7.527], [8.707, 9.052, 13.76], [6.909, 1.376, 10.984], [1.662, 6.297, 9.119], [1.984, 1.914, 9.47], [3.838, 0.899, 17.153], [4.682, 3.973, 9.155], [5.503, 5.19, 9.798], [3.598, 0.368, 7.739], [8.024, 10.09, 8.483], [2.087, 6.791, 10.581], [7.949, 7.631, 13.524], [4.524, 2.376, 6.05], [1.084, 0.961, 5.818], [5.212, 10.276, 5.733], [9.383, 9.387, 5.93], [1.14, 8.429, 12.714], [0.661, 3.125, 14.314], [0.897, 4.799, 16.328], [1.238, 4.073, 5.916], [2.177, 0.593, 8.528], [4.113, 4.438, 7.707], [2.969, 1.686, 14.629], [6.049, 7.687, 5.719], [3.506, 8.392, 10.743], [2.629, 0.649, 5.337], [8.101, 9.645, 10.04], [7.272, 10.303, 11.294], [6.734, 9.429, 7.72], [9.28, 9.691, 7.535], [1.032, 0.646, 7.406], [7.917, 3.54, 9.987], [2.128, 2.539, 12.208], [2.322, 7.663, 13.504], [10.432, 10.447, 5.236], [4.257, 4.004, 6.149], [8.116, 10.129, 12.651], [8.573, 9.656, 15.227], [2.726, 9.88, 10.913], [3.618, 0.734, 11.01], [0.467, 5.274, 8.548], [2.538, 1.164, 16.148], [10.28, 8.744, 13.448], [3.241, 4.168, 13.966], [6.55, 6.152, 6.032], [5.65, 9.654, 22.952], [8.115, 8.235, 21.609], [3.1, 9.777, 23.065], [2.78, 2.838, 19.371], [0.378, 7.806, 18.507], [10.166, 10.451, 17.828], [4.077, 5.876, 13.127], [0.123, 9.805, 23.108], [9.951, 1.231, 22.755], [4.533, 9.554, 15.197], [0.385, 8.053, 21.079], [8.107, 6.151, 19.556], [9.718, 4.568, 22.622], [5.297, 7.153, 12.209], [0.398, 5.402, 18.628], [8.142, 10.175, 19.408], [8.864, 7.581, 17.097], [0.349, 4.839, 20.978], [3.211, 6.435, 22.992], [8.14, 4.383, 21.438], [4.047, 1.133, 19.327], [0.715, 2.894, 22.901], [8.584, 6.26, 23.083], [6.871, 9.839, 21.382], [8.116, 2.664, 18.918], [2.788, 5.412, 18.838], [5.518, 4.841, 20.9], [7.189, 6.348, 17.636], [5.679, 1.178, 21.146], [1.416, 9.294, 17.798], [4.354, 8.117, 22.503], [2.044, 2.89, 21.376], [8.335, 9.612, 17.215], [2.867, 8.144, 21.089], [1.756, 9.84, 21.459], [5.836, 4.881, 13.548], [4.406, 0.931, 22.756], [3.067, 8.194, 15.386], [5.024, 9.948, 19.14], [9.777, 7.91, 22.66], [0.524, 6.32, 22.964], [5.676, 8.087, 20.926], [2.945, 4.682, 21.148], [8.32, 3.818, 14.249], [5.932, 1.621, 23.764], [6.932, 2.45, 17.262], [0.232, 2.946, 18.717], [8.802, 2.84, 23.464], [7.08, 6.209, 21.565], [5.1, 4.578, 15.656], [8.19, 0.75, 22.034], [6.238, 4.428, 17.416], [4.474, 4.818, 22.657], [9.33, 4.292, 19.496], [8.923, 4.942, 17.252], [2.218, 10.186, 19.346], [3.426, 8.455, 17.4], [3.631, 2.895, 22.826], [0.294, 0.603, 20.959], [4.108, 6.477, 15.061], [5.395, 6.39, 18.592], [5.703, 6.647, 22.939], [2.884, 1.026, 21.234], [1.838, 6.344, 21.394], [4.644, 4.584, 18.919], [1.22, 7.62, 16.154], [6.163, 4.173, 23.443], [5.854, 2.72, 15.408], [9.534, 1.233, 19.426], [8.848, 2.426, 16.356], [5.128, 9.621, 17.155], [6.992, 2.688, 22.524], [2.93, 5.799, 11.433], [7.88, 5.759, 13.931], [10.463, 6.496, 17.079], [6.716, 3.096, 13.719], [9.748, 3.808, 15.51], [3.669, 4.109, 16.989], [4.891, 1.045, 14.909], [6.645, 8.368, 17.377], [5.368, 2.511, 18.733], [9.405, 7.912, 19.731], [4.55, 7.935, 19.393], [1.66, 2.296, 16.817], [1.88, 10.182, 15.943], [6.808, 5.966, 15.565], [1.784, 9.847, 12.204], [9.51, 5.846, 14.956], [1.772, 3.992, 17.946], [6.759, 0.458, 16.965], [8.526, 5.186, 12.097], [9.649, 2.623, 20.955]]}, "structure_after_r2SCAN": {"cell_angstrom": [10.5, 10.5, 29.0], "elements": "Si Si O O Si O Si O Si Si O O O O O O Si O O Si O O Si O O O O O Si O O O O Si O O Si Si O O Si O Si Si O O Si Si O O O O O O Si O O O O O O O Si O O Si O Si Si O O Si O O O O O O Hf O Hf O O O Hf O O O O O O O Hf O O Hf O O O Hf O Hf Hf Hf Hf O Hf O Hf Hf O Hf O O O O O Hf O O Hf Hf O O Hf Hf O O O O O O O O O Hf Hf O O O Hf O Hf Hf O Ta Ta Li Ta O Li O O Li Li O O O O O Ta O O O", "tags": "01010000111000011101111001001111111001100001110001010110001110011110111022211112211121111122122211112122122121122121211221212111121112221121111211111111111111111111", "positions_angstrom": [[4.026, 0.804, 6.206], [8.69, 4.807, 10.514], [7.85, 9.579, 5.36], [7.944, 6.108, 9.876], [6.425, 9.243, 6.117], [7.815, 1.216, 8.574], [9.622, 6.257, 6.035], [5.628, 2.714, 8.853], [5.102, 8.02, 10.992], [2.884, 2.101, 10.791], [0.863, 7.534, 11.224], [0.784, 2.546, 5.515], [5.471, 4.987, 5.566], [0.204, 5.222, 5.334], [9.85, 6.064, 7.654], [5.747, 7.627, 9.57], [7.018, 2.19, 9.599], [1.889, 9.801, 9.446], [6.724, 6.075, 7.627], [6.507, 6.255, 9.198], [10.191, 4.69, 9.841], [3.792, 3.385, 10.418], [2.259, 2.558, 13.788], [9.876, 7.841, 5.688], [8.093, 5.905, 5.525], [5.68, 9.47, 11.348], [2.8, 4.302, 5.454], [1.184, 4.244, 7.527], [8.565, 8.827, 13.695], [6.806, 1.276, 10.963], [1.672, 6.267, 9.108], [1.996, 1.918, 9.44], [3.913, 0.448, 17.023], [4.664, 3.946, 9.162], [5.486, 5.151, 9.812], [3.598, 0.368, 7.739], [8.024, 10.09, 8.483], [2.102, 6.753, 10.588], [7.909, 7.354, 13.492], [4.524, 2.376, 6.05], [1.084, 0.961, 5.818], [5.212, 10.276, 5.733], [9.383, 9.387, 5.93], [1.023, 8.401, 12.625], [0.723, 2.741, 14.264], [0.965, 4.367, 16.246], [1.238, 4.073, 5.916], [2.177, 0.593, 8.528], [4.113, 4.438, 7.707], [3.016, 1.257, 14.506], [6.049, 7.687, 5.719], [3.407, 8.242, 10.688], [2.629, 0.649, 5.337], [8.034, 9.604, 10.032], [7.136, 10.192, 11.275], [6.734, 9.429, 7.72], [9.28, 9.691, 7.535], [1.032, 0.646, 7.406], [7.899, 3.465, 10.014], [2.125, 2.326, 12.161], [2.142, 7.652, 13.461], [10.432, 10.447, 5.236], [4.257, 4.004, 6.149], [7.861, 9.942, 12.683], [8.519, 9.323, 15.199], [2.678, 9.786, 10.85], [3.622, 0.613, 10.893], [0.467, 5.274, 8.548], [2.605, 0.716, 16.031], [10.111, 8.724, 13.229], [3.379, 3.74, 13.915], [6.55, 6.152, 6.032], [5.886, 9.098, 22.854], [8.352, 7.679, 21.511], [3.337, 9.222, 22.967], [2.826, 2.302, 19.261], [0.461, 7.344, 18.42], [10.259, 9.973, 17.727], [4.245, 5.406, 12.931], [0.36, 9.25, 23.01], [10.188, 0.675, 22.657], [4.609, 9.13, 15.04], [0.615, 7.488, 20.983], [8.214, 5.616, 19.459], [9.955, 4.013, 22.524], [5.225, 6.972, 12.15], [0.448, 4.925, 18.531], [8.28, 9.636, 19.344], [8.918, 7.131, 17.046], [0.577, 4.269, 20.872], [3.448, 5.879, 22.895], [8.376, 3.827, 21.34], [4.155, 0.622, 19.196], [0.952, 2.338, 22.804], [8.821, 5.705, 22.985], [7.108, 9.283, 21.284], [8.239, 2.127, 18.815], [2.834, 4.918, 18.824], [5.74, 4.297, 20.795], [7.244, 5.884, 17.578], [5.916, 0.623, 21.048], [1.517, 8.803, 17.686], [4.591, 7.561, 22.405], [2.281, 2.334, 21.278], [8.394, 9.144, 17.183], [3.104, 7.588, 20.991], [1.993, 9.285, 21.361], [5.976, 4.501, 13.362], [4.643, 0.375, 22.658], [3.117, 7.793, 15.21], [5.088, 9.44, 18.993], [10.013, 7.354, 22.562], [0.761, 5.765, 22.866], [5.89, 7.569, 20.815], [3.182, 4.126, 21.05], [8.388, 3.509, 14.154], [6.169, 1.065, 23.666], [7.007, 2.007, 17.193], [0.305, 2.444, 18.567], [9.039, 2.285, 23.366], [7.317, 5.653, 21.467], [5.127, 4.144, 15.561], [8.427, 0.195, 21.936], [6.298, 3.971, 17.322], [4.711, 4.262, 22.559], [9.458, 3.758, 19.418], [8.989, 4.471, 17.12], [2.349, 9.637, 19.243], [3.501, 8.003, 17.222], [3.867, 2.339, 22.728], [0.525, 0.07, 20.855], [4.129, 6.069, 14.788], [5.453, 5.913, 18.536], [5.94, 6.091, 22.842], [3.121, 0.47, 21.136], [2.075, 5.789, 21.297], [4.718, 4.115, 18.878], [1.292, 7.158, 16.067], [6.399, 3.618, 23.346], [5.907, 2.319, 15.293], [9.688, 0.706, 19.362], [8.878, 1.984, 16.199], [5.202, 9.153, 16.999], [7.228, 2.132, 22.426], [2.879, 5.684, 11.416], [7.961, 5.464, 13.909], [10.535, 6.058, 16.99], [6.822, 2.712, 13.628], [9.777, 3.404, 15.443], [3.732, 3.71, 16.921], [4.949, 0.642, 14.767], [6.694, 7.889, 17.289], [5.435, 2.059, 18.653], [9.548, 7.422, 19.691], [4.697, 7.506, 19.332], [1.764, 1.88, 16.684], [1.93, 9.748, 15.832], [6.817, 5.562, 15.492], [1.717, 9.801, 12.113], [9.577, 5.526, 14.912], [1.829, 3.53, 17.856], [6.821, 0.018, 16.956], [8.652, 5.024, 12.082], [9.838, 2.086, 20.85]]}, "run_times": ["melt and quench of 2 cells with the learned potential PET-MAD, 64 runs (164 atoms): 1,994 to 6,087 s each on 4 vCPUs (AMD EPYC, Intel Xeon).", "r²SCAN relaxation, 128 runs (164 atoms): 133 to 857 s each on 16 vCPUs (AMD EPYC, Intel Xeon).", "HSE06 single point, 4 runs (164 atoms): 592 to 781 s each on 16 vCPUs (AMD EPYC, Intel Xeon)."]}